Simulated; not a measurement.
{"formula": "K2Mn3(AsO4)3", "space_group": "C2/c", "property": "band gap", "method": {"name": "HSE06, without phonons or spin–orbit coupling", "program": "dft", "known_error": "In our tests HSE06 and r²SCAN disagreed on which magnets are half-metals, as on Co₂MnSi and Co₂FeSi, and we have no test of one spin's gap against measurement."}, "notes": ["HSE06 exaggerates a metal's splitting of the spins, and can make a half-metal of one that really has no such gap, or no moments.", "The calculation keeps the crystal's symmetry, so it could miss a gap that needs orbitals or charges to order, or atoms to pair.", "The remaining notes are on the crystal's structure and ground state.", "r²SCAN+U can choose the wrong magnetic order, or give one to a crystal that really has none."], "caution": "The crystal's structure or ground state is in some doubt; see the notes after the results.", "values": {"band_gap_eV": 0.0, "gap_of_one_spin_eV": 4.08, "sizes_of_the_largest_moments_within_atomic_spheres_μB": {"Mn": 4.25}}, "structure": {"cell": {"a": 12.438, "b": 13.024, "c": 7.01, "beta": 113.72}, "sites": [["K", "4a", 0, 0, 0], ["K", "4e", 0, 0.4904, 0.25], ["Mn", "4e", 0, 0.7589, 0.25], ["Mn", "8f", 0.2231, 0.3397, 0.6344], ["As", "4e", 0, 0.2231, 0.25], ["As", "8f", 0.2392, 0.3858, 0.1223], ["O", "8f", 0.0419, 0.2963, 0.4707], ["O", "8f", 0.107, 0.1376, 0.2723], ["O", "8f", 0.1187, 0.1139, 0.834], ["O", "8f", 0.1567, 0.336, 0.8831], ["O", "8f", 0.1862, 0.495, 0.6291], ["O", "8f", 0.2217, 0.3142, 0.3129]], "relaxed_in": "r²SCAN+U (U = 1.7 eV on Mn)", "starting_structure": "a calculated one from the Materials Project"}, "ground_state": {"method": "r²SCAN+U", "program": "dft", "energy_above_hull_meV_per_atom": 0, "band_gap_eV": 0.0, "magnetic_order": "ferrimagnetic", "kind_of_order_is_decided_in_this_method": false}, "notes_on_the_results": {"notes": ["The bands touch, cross or nearly do, so any gap is under 0.05 eV.", "The band edges aren't followed once the gap has closed, so how far the bands overlap or have crossed is unknown.", "It is a half-metal in HSE06: the minority spin has a gap of 4.08 eV, with the Fermi level about 0.9 eV above the gap's lower edge.", "In r²SCAN+U it is a half-metal too.", "The remaining notes are on the crystal's structure and ground state.", "The magnetic order is undecided, since the lowest states are too close to rank with confidence.", "The crystal comes out as a metal with its U, which suits insulators: a U favours moments, and an order of charges or orbitals that would open a gap can be missed."]}, "run_times": {"this_property": ["HSE06 single point with band energies, 2 runs (40 atoms, 36 k-points, bands at 11 k-points, spin-polarised): 4.2 to 4.3 min each on 32 vCPUs (AMD EPYC).", "PBEsol+U single point, 2 runs (40 atoms, 9 k-points, spin-polarised): 27 to 35 s each on 4 vCPUs (AMD EPYC).", "PBEsol+U search for the lowest filling of the orbitals (40 atoms, 9 k-points, spin-polarised, light settings): 3.9 min on 4 vCPUs (AMD EPYC).", "Together these used 4.9 vCPU-hours."]}}